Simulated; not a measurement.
{"formula": "Nd2Ni12As7", "space_group": "P-6", "property": "electric field gradients and quadrupole couplings", "method": {"name": "r²SCAN", "program": "our DFT code", "known_error": "In our tests on 74 crystals, 83 quadrupole couplings of various elements lay typically 10% from the measured ones, and within 25% four times in five, though small ones can be far off."}, "notes": ["The gradients are for atoms at rest. Vzz is the tensor's principal value of largest size. A coupling is the size of eQVzz/h, for the isotope's tabulated quadrupole moment Q (Stone, IAEA, INDC(NDS)-0833, 2021). A site's number counts its element's sites in the structure's order.", "The gradient at Ni1, Ni2, Ni3 and Ni4 is less sure than the known error says. In our repeats of gradients over 0.3 × 10²¹ V/m² that passed our other checks, our DFT code's and VASP's sizes differed by over a quarter at 17 of 48 sites of Ni and 12 of 44 of Ir, against 4% of all others.", "In our tests on five metals of lanthanides with 4f in the core, each relaxed in both codes, our DFT code's and VASP's gradients at atoms other than the lanthanide and Pt differed by up to a quarter, and small ones and their asymmetries by more.", "Any hyperfine field from the 4f moments of Nd is left out.", "The remaining notes are on the crystal's structure and ground state.", "Nd is calculated as trivalent, with its 4f electrons held in the core, so their moment and levels are left out. Its PAW file is pslibrary's, regenerated with an added f projector that was set by agreement with VASP."], "caution": "Some of these results are doubtful; see the notes after them.", "values": {"sites": {"Nd1": {"Vzz_1e21_V_per_m2": null}, "Nd2": {"Vzz_1e21_V_per_m2": null}, "Ni1": {"Vzz_1e21_V_per_m2": 2.52, "asymmetry": 0.22, "isotope": "61Ni", "quadrupole_coupling_size_MHz": 9.88, "highest_NQR_line_MHz": 4.98}, "Ni2": {"Vzz_1e21_V_per_m2": 1.8, "asymmetry": 0.21, "isotope": "61Ni", "quadrupole_coupling_size_MHz": 7.03, "highest_NQR_line_MHz": 3.54}, "Ni3": {"Vzz_1e21_V_per_m2": 1.71, "asymmetry": 0.63, "isotope": "61Ni", "quadrupole_coupling_size_MHz": 6.7, "highest_NQR_line_MHz": 3.57}, "Ni4": {"Vzz_1e21_V_per_m2": 1.11, "asymmetry": 0.76, "isotope": "61Ni", "quadrupole_coupling_size_MHz": 4.34, "highest_NQR_line_MHz": 2.37}, "As1": {"Vzz_1e21_V_per_m2": 7.62, "asymmetry": 0.0, "Vzz_axis": "along c", "isotope": "75As", "quadrupole_coupling_size_MHz": 57.3, "highest_NQR_line_MHz": 28.7}, "As2": {"Vzz_1e21_V_per_m2": -5.33, "asymmetry": 0.79, "Vzz_axis": "at right angles to c", "isotope": "75As", "quadrupole_coupling_size_MHz": 40.1, "highest_NQR_line_MHz": 22.0}, "As3": {"Vzz_1e21_V_per_m2": 4.19, "asymmetry": 0.33, "Vzz_axis": "at right angles to c", "isotope": "75As", "quadrupole_coupling_size_MHz": 31.5, "highest_NQR_line_MHz": 16.1}}}, "structure": {"cell": {"a": 9.328, "c": 3.873}, "sites": [["Nd", "1a", 0, 0, 0], ["Nd", "1d", "1/3", "2/3", 0.5], ["Ni", "3j", 0.1007, 0.3913, 0], ["Ni", "3j", 0.3896, 0.2041, 0], ["Ni", "3k", 0.0408, 0.7566, 0.5], ["Ni", "3k", 0.5571, 0.1285, 0.5], ["As", "1e", "2/3", "1/3", 0], ["As", "3j", 0.0682, 0.6257, 0], ["As", "3k", 0.2665, 0.0344, 0.5]], "relaxed_in": "r²SCAN", "starting_structure": "a calculated one from the Materials Project"}, "ground_state": {"method": "r²SCAN", "program": "our DFT code", "energy_above_hull_meV_per_atom": 3, "magnetic_order_without_4f_moments": "none"}, "notes_on_the_results": {"notes": ["In 10²¹ V/m², Vzz comes out as +0.3 (asymmetry 0.00) at Nd1 and −1.85 (asymmetry 0.00) at Nd2. That isn't given as a value, since the 4f electrons are frozen as a round shell, which leaves out their own gradient.", "By Löwdin's projections, As1's p orbital along the axis of Vzz holds 1.28 electrons, and the two across it 1.27 each on average; As2's p orbital along the axis of Vzz holds 1.33 electrons, and the two across it 1.29 each on average; As3's p orbital along the axis of Vzz holds 1.29 electrons, and the two across it 1.32 each on average. These counts move charge from anions to cations, so they compare only between sites with like neighbours, and to about 0.03 electron. In our tests an imbalance of under 0.2 electron followed the gradient poorly.", "At Ni1, Ni2, Ni3 and Ni4, a coarser mesh of k-points may change the gradient by up to a quarter, or by 0.04 × 10²¹ V/m² where it is small."]}, "run_times": {"this_property": ["Our DFT code, r²SCAN single point with electric field gradients, 2 runs (21 atoms): 50 s (351 k-points) and 96 s (833 k-points) on 16 vCPUs (AMD EPYC).", "Our DFT code, r²SCAN single point (21 atoms, 351 k-points): 62 s on 16 vCPUs (AMD EPYC).", "Together these used 55 vCPU-minutes."]}}